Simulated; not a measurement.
{"formula": "WCoRu2", "space_group": "P4/mmm", "property": "orbital make-up of the electronic states", "method": {"name": "r²SCAN, with Löwdin's projections of the states", "program": "our DFT code", "known_error": "In our tests on 61 crystals, our DFT code and VASP agreed within 0.05 eV on a centre and 1 point on a share nine times in ten, but another choice of orbitals often changes a share by 10 to 60% of itself, and typically moves a centre by 0.1 eV, or by 0.3 for an early metal's d and 0.7 for a metal's p."}, "notes": ["Our DFT code projects the states on free atoms' orbitals, made orthogonal by Löwdin's method, and our own script averages over energy, so counts and shares are approximate.", "A shell's centre is the mean energy of the middle 80% of its filled states, over all its element's atoms, and its marks are the means around their 10% and 90% points. Its count includes its share of the bonds, so a formally empty shell has one too.", "Energies are from the Fermi level, and states are counted down to −12 eV, or −17 for W 5d. A shell may have gaps between its marks, so its centre is a mean and needn't be a level. Weight in a distant band can pull a mark far out, and the centre too.", "Densities of states are of both spins, and are converged to about 5%, except beside narrow peaks and in dips. Those at the Fermi level are averaged over about 0.1 eV, so beside a steep edge they take in its tail.", "The rest of the states lies in shells that aren't named, such as most elements' outer s, or in no orbital, as between the atoms. Most metals' empty p shells aren't projected on, so their neighbours' counts and shares take in part of that weight.", "These states are calculated without spin–orbit coupling, which would split W 5d.", "The remaining notes are on the crystal's structure and ground state.", "r²SCAN puts the magnetic metals Cr, Fe and Co too low in energy beside many of their compounds, so one that has been made can seem unstable, most of all where that element is among its competing phases.", "r²SCAN can give a metal moments that are too large, or that the real one lacks, and can choose the wrong order."], "caution": "The crystal's structure or ground state is in some doubt; see the notes after the results.", "values": {"filled_shells": {"W 5d": {"electrons_per_atom": 4.8, "centre_eV": -3.49, "lower_mark_eV": -5.7, "upper_mark_eV": -1.1}, "Co 3d": {"electrons_per_atom": 7.8, "centre_eV": -2.15, "lower_mark_eV": -4.4, "upper_mark_eV": -0.7}, "Ru 4d": {"electrons_per_atom": 7.2, "centre_eV": -3.14, "lower_mark_eV": -5.5, "upper_mark_eV": -0.8}}, "states_at_the_fermi_level_per_eV_per_atom": 0.76, "mean_states_per_eV_per_atom_in_ranges_from_the_fermi_level": {"−1.5 to 0 eV": 1.17, "−0.3 to 0 eV": 0.81, "0 to 0.3 eV": 0.68, "0 to 1.5 eV": 0.86}, "shares_at_the_fermi_level_percent": {"Ru 4d": 49, "Co 3d": 34, "W 5d": 8, "the rest": 9}, "states_at_the_fermi_level_per_eV_per_atom_of_its_element": {"W 5d": 0.26, "Co 3d": 1.04, "Ru 4d": 0.75}}, "structure": {"cell": {"a": 3.78, "c": 3.721}, "sites": [["W", "1a", 0, 0, 0], ["Co", "1c", 0.5, 0.5, 0], ["Ru", "2e", 0, 0.5, 0.5]], "relaxed_in": "r²SCAN", "starting_structure": "a calculated one from the Alexandria database"}, "ground_state": {"method": "r²SCAN", "program": "our DFT code", "energy_above_hull_meV_per_atom": 86, "magnetic_order": "antiferromagnetic", "kind_of_order_is_decided_in_this_method": false}, "notes_on_the_results": {"notes": ["Within 1.5 eV of the Fermi level the density of states, per eV and atom and averaged over about 0.1 eV, is highest (1.57) at −1.30 eV. Within 1.5 eV of the Fermi level it is lowest (0.52) at +0.40 eV.", "The remaining notes are on the crystal's structure and ground state.", "The magnetic order is undecided, since the lowest states are too close to rank with confidence.", "In its magnetic order, a distortion strains the crystal by up to 0.3%, which is averaged out in the structure that is given."]}, "run_times": {"this_property": ["Our DFT code, r²SCAN single point with density of states (8 atoms, 450 k-points, 2,754-point k-mesh for the density of states, spin-polarised): 30 s on 16 vCPUs (AMD EPYC)."]}}